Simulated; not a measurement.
{"formula": "SrCa(SO4)2", "space_group": "P-3m1", "property": "effective masses", "method": {"name": "r²SCAN without spin–orbit coupling or phonons, as the bare bands' conductivity masses, averaged over each edge's carriers at 300 K", "program": "The DFT code and BoltzTraP2 26.3.1", "known_error": "In our tests against HSE06 with spin–orbit coupling, r²SCAN's mean masses were 8% off for the electrons of 12 semiconductors and 13% off for the holes of nine, which were mostly too light."}, "notes": ["A carrier's mass is the harmonic mean over directions.", "The distance to the next band is the least at one k-point, among the states within 0.1 eV of the edge.", "Values are capped at 50 mₑ. A heavier mass is only rough, and the interpolation's noise can make it far too light.", "The remaining notes are on the crystal's structure and ground state.", "The gap in r²SCAN is typically 20 to 30% too narrow, by our tests."], "values": {"electron_mass_mₑ": 0.72, "electron_masses_by_direction_mₑ": {"in the ab plane": 0.74, "along c": 0.68}, "electron_density_of_states_mass_mₑ": 0.7, "effective_density_of_conduction_states_at_300_K_per_cm3": 1.5e+19, "conduction_bottom_at": "Γ", "distance_to_the_next_conduction_band_eV": 0.99, "hole_mass_mₑ": 2.9, "hole_masses_by_direction_mₑ": {"in the ab plane": 2.0, "along c": "over 50"}, "hole_density_of_states_mass_mₑ": 4.9, "effective_density_of_valence_states_at_300_K_per_cm3": 2.7e+20, "valence_top_at": "Γ", "distance_to_the_next_valence_band_eV": 0.03}, "structure": {"cell": {"a": 5.276, "c": 7.378}, "sites": [["Sr", "1a", 0, 0, 0], ["Ca", "1b", 0, 0, 0.5], ["S", "2d", "1/3", "2/3", 0.2139], ["O", "2d", "1/3", "2/3", 0.0147], ["O", "6i", 0.1807, 0.8193, 0.2812]], "relaxed_in": "r²SCAN", "starting_structure": "a calculated one from the Alexandria database"}, "ground_state": {"method": "r²SCAN", "program": "dft", "energy_above_hull_meV_per_atom": 48, "magnetic_order": "none"}, "notes_on_the_results": {"notes": ["Holes, whose edge lies at Γ: 1.99 mₑ in the ab plane and 76 along c, with a harmonic mean of 2.95. Their density-of-states mass, with all bands and valleys, is 4.93 mₑ. At the edge's own wavevector, the next band lies 0.05 eV lower. Among the states within 0.1 eV of the edge, that vertical distance falls to about 0.03 eV."]}, "run_times": {"this_property": ["r²SCAN single point with band energies, 3 runs (12 atoms, 75 k-points): from 10 s (bands at 31 k-points) to 16 s (bands at 87 k-points) on 4 vCPUs (AMD EPYC), summing to 37 s.", "r²SCAN single point with band energies, 2 runs (12 atoms, 75 k-points, bands at 320 k-points): 8 to 9 s each on 16 vCPUs (AMD EPYC).", "BoltzTraP2, band interpolation and Boltzmann transport (12 atoms, 5 bands, 140 irreducible k-points): 5 s on 4 vCPUs (AMD EPYC).", "Together these used 7.3 vCPU-minutes."]}}